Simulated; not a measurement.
{"formula": "Cu3FeCmTi3O12", "space_group": "R-3", "property": "magnetic ground state among collinear orders", "method": {"name": "r²SCAN+U (U = 2.5 eV on Fe and 1.4 eV on Ti)", "program": "dft", "known_error": "On oxides and halides with a U in our tests, it told rightly whether a magnet has a net moment or is an antiferromagnet in 158 of 184, missed measured ordered moments by 0.3 μB on average, and gave an order to 10 of 11 that really have none."}, "notes": ["The moments are spins alone, and a site's is that within a sphere whose radius is about 0.4 of its atom's shortest bond.", "A label such as O2 counts that element's sites, in the structure's order.", "The values with spin–orbit coupling rest on a further run, with no atom moved and the spins started along c. All the others leave it out.", "Nearly all the compounds of Cm from which the hull is built are copies of like elements' compounds, so a missing competing phase is likelier than usual.", "r²SCAN binds monovalent Cu in oxides too weakly against divalent Cu and the metal, by about 0.1 eV for each Cu atom in our test against measurement. So it makes Cu₂O unstable against CuO and Cu, though the real one is stable."], "caution": "Some of these results are doubtful; see the notes after them.", "structure": {"cell": {"a": 10.526, "c": 6.427}, "sites": [["Cu", "9d", 0.5, 0, 0.5], ["Fe", "3a", 0, 0, 0], ["Cm", "3b", 0, 0, 0.5], ["Ti", "9e", 0.5, 0, 0], ["O", "18f", 0.0172, 0.1624, 0.1858], ["O", "18f", 0.0417, 0.2592, 0.5841]], "relaxed_in": "r²SCAN+U (U = 2.5 eV on Fe and 1.4 eV on Ti)", "starting_structure": "a guess, made by putting other elements into another crystal's structure, with its cell estimated from like compounds, by learned potentials and a fit to DFT's volumes"}, "values": {"magnetic_order": "ferrimagnetic", "kind_of_order_is_decided_in_this_method": true, "net_moment_μB_per_formula_unit": 9.0, "magnetisation_T": 0.51, "site_moments_μB": {"Cu": -0.64, "Fe": 3.99, "Cm": 6.6, "O2": -0.06}, "with_spin_orbit": {"sizes_of_spin_moments_μB": {"Cu": 0.64, "Fe": 3.99, "Cm": 6.42}, "net_spin_moment_μB_per_formula_unit": 8.83}, "without_it_on_the_same_k_points": {"sizes_of_spin_moments_μB": {"Cu": 0.64, "Fe": 3.99, "Cm": 6.6}, "net_spin_moment_μB_per_formula_unit": 9.0}, "list_of_orders": [{"order": "the ground state's order (spins opposed in none of the Cm–Fe pairs at 3.22 Å, all of the Cu–Fe pairs at 3.22 Å and none of the Cu–Cu pairs at 5.26 Å)", "energy_meV_per_magnetic_atom": -25}, {"order": "spins opposed in half of the Cm–Fe pairs at 3.22 Å, 5/6 of the Cu–Fe pairs at 3.22 Å and half of the Cu–Cu pairs at 5.26 Å", "energy_meV_per_magnetic_atom": -22}, {"order": "spins opposed in all of the Cm–Fe pairs at 3.22 Å, 2/3 of the Cu–Fe pairs at 3.22 Å and half of the Cu–Cu pairs at 5.26 Å", "energy_meV_per_magnetic_atom": -22}, {"order": "parallel spins", "energy_meV_per_magnetic_atom": 0}]}, "ground_state": {"method": "r²SCAN+U", "program": "dft", "energy_above_hull_meV_per_atom": 19}, "notes_on_the_results": {"notes": ["By their coarse meshes of k-points, the list's energies can be several meV off.", "Spins are opposed in all of the Cu–Fe pairs at 3.22 Å and in all of the Cm–Cu pairs at 3.72 Å.", "This is the lowest state found from 12 collinear starts. The list's distances and energies, per Cu or Fe or Cm atom, are from rougher runs with fewer k-points, on the structure relaxed from parallel spins. With the two compared states relaxed and with the full k-points, this state lies 25 meV per Cu or Fe or Cm atom below parallel spins. The list leaves out further states, from −19.6 up.", "The crystal has moments on Cu, which has no U, and in our tests on such compounds the gap in r²SCAN+U was typically a third of HSE06's."]}}